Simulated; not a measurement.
{"formula": "Zr3Zn2", "space_group": "P4/mmm", "property": "plasma frequency and Fermi velocity", "method": {"name": "r²SCAN", "program": "The DFT code and BoltzTraP2 26.3.1", "known_error": "In our tests on 28 metals, its plasma frequencies missed the measured ones by 13% in the median and were mostly too high, most of all in the magnets Fe and FeSn, at 1.7 and 2.6 times the measured."}, "notes": ["BoltzTraP2 interpolated the bands from 675 irreducible k-points. The sums over the Fermi surface are at 300 K, without spin–orbit coupling. The plasma frequency is Drude's, unscreened. All electrons are taken to have one mean free path λ, which isn't calculated. Correlations that make electrons heavier are left out."], "caution": "The crystal's structure or ground state is in some doubt; see the notes after the results.", "structure": {"cell": {"a": 3.304, "c": 17.812}, "sites": [["Zr", "1a", 0, 0, 0], ["Zr", "1d", 0.5, 0.5, 0.5], ["Zr", "2g", 0, 0, 0.1888], ["Zr", "2g", 0, 0, 0.3798], ["Zn", "2h", 0.5, 0.5, 0.0941], ["Zn", "2h", 0.5, 0.5, 0.2833]], "relaxed_in": "r²SCAN", "starting_structure": "a calculated one from the Alexandria database"}, "values": {"plasma_frequency_eV": 2.73, "rms_fermi_velocity_1e5_m_per_s": 3.18, "resistivity_times_mean_free_path_1e-16_ohm_m2": 22.8, "lowest_plasma_frequency_eV": 1.26, "highest_plasma_frequency_eV": 3.22, "resistivity_times_mean_free_path_along_best_axis_1e-16_ohm_m2": 16.8, "resistivity_times_mean_free_path_along_worst_axis_1e-16_ohm_m2": 80.6}, "ground_state": {"method": "r²SCAN", "program": "dft", "energy_above_hull_meV_per_atom": 14, "magnetic_order": "none"}, "notes_on_the_results": {"notes": ["The plasma frequency is 3.22 eV in the ab plane and 1.26 along c, with a root mean square of 2.73. On their own k-mesh, these sums have 0.55 states per eV and atom at the Fermi level.", "The resistivity times λ is 16.8 × 10⁻¹⁶ Ω m² in the ab plane and 80.6 along c, with a harmonic mean of 22.8.", "The remaining notes are on the crystal's structure and ground state.", "Learned potentials relaxed some other structures of this formula and put them higher, and DFT didn't calculate them, so one may still be lower."]}, "run_times": {"this_property": ["r²SCAN single point with band energies (10 atoms, 288 k-points, bands at 56 k-points): 20 s on 4 vCPUs (AMD EPYC).", "r²SCAN single point with band energies, 6 runs (10 atoms, 288 k-points): from 10 s (bands at 128 k-points) to 25 s (bands at 320 k-points) on 16 vCPUs (AMD EPYC), summing to 1.8 min.", "BoltzTraP2, band interpolation and Boltzmann transport, 4 runs (10 atoms): from 4 s (9 bands, 56 irreducible k-points) to 9 s (10 bands, 675 irreducible k-points) on 4 vCPUs, summing to 22 s.", "Together these used 32 vCPU-minutes."]}}